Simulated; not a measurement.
{"formula": "LiIrF6", "space_group": "R-3", "property": "a calculation that gave no result", "of": {"calculation": "spin-polarised G₀W₀", "settings": {"start": "r²SCAN"}}, "method": {"name": "spin-polarised G₀W₀, for the crystal as relaxed in r²SCAN", "program": "VASP 6.6.1"}, "notes": ["The remaining notes are on the crystal's structure and ground state.", "The magnetic orders were compared without spin–orbit coupling, which is strong on Ir, and can change which is lowest.", "r²SCAN can choose the wrong magnetic order, or give one to a crystal that really has none."], "caution": "The crystal's structure or ground state is in some doubt; see the notes after the results.", "structure": {"cell": {"a": 4.995, "c": 13.638}, "sites": [["Li", "3a", 0, 0, 0], ["Ir", "3b", 0, 0, 0.5], ["F", "18f", 0.0133, 0.3753, 0.2477]], "relaxed_in": "r²SCAN", "starting_structure": "a measured one from the Crystallography Open Database"}, "ground_state": {"method": "r²SCAN", "program": "our DFT code", "energy_above_hull_meV_per_atom": 0, "magnetic_order": "antiferromagnetic"}, "notes_on_the_results": {"notes": ["In so large a cell the basis's effect is found with parallel spins, and with those r²SCAN+U left no gap.", "The remaining notes are on the crystal's structure and ground state.", "In its magnetic order, a distortion strains the crystal by up to 1.0% and shifts atoms by up to 0.03 Å, which is averaged out in the structure that is given.", "Without a U, the gap in r²SCAN of a compound with moments on an open d shell can be several times too narrow.", "By the formula's charges, its Ir has four 5d electrons, and in an octahedron spin–orbit coupling usually leaves such an ion with no moment (J = 0). So the real crystal may well have no moments on Ir, and no order of them. In our tests K₂OsBr₆ and Ba₂YIrO₆ kept their moments even with the coupling, though both are really non-magnetic (Warzanowski et al., doi:10.1103/PhysRevB.108.125120, 2023; and Hammerath et al., arXiv:1707.06027, 2017)."]}, "run_times": {"this_calculation": ["VASP, ground state for G₀W₀, unfinished, 2 runs (8 atoms, 4 k-points): 45 to 74 s each on 16 vCPUs (AMD EPYC)."]}}